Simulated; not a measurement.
{"material": "amorphous Si₆₂Ca₂₃B₁₅ oxide", "nominal_atomic_percent": {"B": 5.57, "Ca": 8.53, "O": 62.89, "Si": 23.01}, "how_its_cells_were_made": "The learned potential PET-MAD-S 1.6 cooled 6 melts of about 100 atoms (starting temperature 4200 to 4500 K) at 110 to 120 K/ps, with its pressure corrected to DFT's, to 45% of their starting temperature, and then to 300 K in a few ps. VASP, in r²SCAN+rVV10 without spin, then relaxed each glass's atoms and volume at 0 K. Springs kept the hot anions from pairing. So fast a quench leaves more disorder than a real glass has, and the composition may really crystallise or unmix.", "cell": "Number 6 of 6. One cell's values scatter about the glass's.", "atoms_in_the_cell": {"B": 6, "Ca": 8, "O": 63, "Si": 23}, "structure": {"method": "A learned potential's quench, last relaxed in r²SCAN+rVV10 by our DFT code.", "cubic_cell_side_angstrom": 11.048, "positions_angstrom": {"B": [[5.41, 2.74, 3.91], [6.72, 8.09, 1.96], [0.06, 9.23, 5.14], [0.82, 4.59, 1.56], [3.96, 0.79, 1.06], [3.65, 4.39, 3.99]], "Ca": [[6.34, 0.73, 5.9], [9.5, 2.22, 0.66], [8.92, 7.05, 4.19], [10.93, 0.19, 3.16], [0.74, 4.08, 6.12], [10.55, 9.31, 0.26], [6.92, 5.21, 2.34], [7.88, 10.73, 9.27]], "O": [[1.66, 9.05, 9.81], [10.68, 2.51, 9.54], [1.78, 3.74, 1.95], [9.3, 2.16, 2.92], [5.14, 8.7, 7.44], [2.8, 3.57, 4.72], [5.68, 9.57, 5.05], [6.75, 9.46, 1.78], [8.51, 8.76, 10.4], [0.0, 2.21, 5.21], [2.24, 1.48, 3.25], [4.8, 3.88, 3.4], [6.85, 7.45, 3.1], [3.86, 10.35, 9.14], [9.74, 3.32, 7.1], [1.82, 6.35, 9.95], [0.72, 5.94, 1.82], [0.29, 7.2, 8.0], [3.92, 8.99, 2.93], [7.65, 0.65, 0.79], [6.75, 2.64, 3.98], [3.09, 1.82, 0.79], [4.62, 1.77, 4.5], [4.96, 5.77, 6.11], [9.38, 10.17, 1.92], [10.72, 5.99, 5.65], [10.0, 0.03, 9.99], [2.2, 6.11, 6.4], [3.42, 5.72, 4.03], [6.25, 4.16, 9.3], [7.32, 10.07, 7.06], [9.06, 6.19, 1.89], [2.89, 7.98, 0.8], [6.08, 1.64, 10.12], [1.31, 9.66, 2.09], [0.94, 8.32, 5.7], [3.26, 10.42, 4.96], [1.41, 0.6, 9.23], [8.79, 4.87, 9.31], [7.27, 5.33, 4.6], [9.96, 9.03, 4.55], [7.05, 7.51, 6.02], [3.93, 7.72, 9.44], [0.62, 10.54, 5.21], [3.7, 7.93, 5.32], [2.07, 10.05, 7.35], [8.3, 2.46, 9.08], [6.58, 7.34, 0.76], [7.51, 0.29, 3.45], [2.39, 1.36, 6.01], [6.1, 9.19, 9.86], [0.07, 4.71, 8.66], [10.34, 0.83, 7.48], [8.54, 1.51, 5.47], [7.29, 5.25, 7.22], [3.58, 10.54, 0.95], [6.13, 2.03, 7.55], [10.46, 6.65, 10.59], [5.21, 1.16, 1.49], [7.07, 3.18, 1.11], [6.96, 6.77, 9.34], [0.46, 1.45, 1.33], [10.7, 4.25, 0.81]], "Si": [[10.3, 5.88, 0.99], [7.86, 10.59, 2.02], [8.14, 1.74, 3.87], [4.19, 9.19, 4.48], [0.69, 6.92, 6.43], [3.57, 6.38, 5.53], [6.61, 5.9, 5.91], [4.78, 9.01, 8.96], [7.3, 5.3, 8.82], [2.25, 10.32, 8.93], [6.4, 8.93, 6.43], [2.57, 7.72, 10.3], [7.13, 7.98, 10.41], [9.69, 3.6, 8.74], [2.97, 1.94, 4.61], [2.04, 10.8, 5.95], [1.82, 2.1, 1.74], [9.93, 1.9, 6.28], [6.45, 1.8, 0.65], [10.86, 0.97, 9.05], [2.82, 9.32, 1.75], [0.34, 6.17, 9.27], [6.65, 2.61, 8.91]]}}, "density": {"method": "The volume that VASP's r²SCAN+rVV10 gave after the learned potential's quench.", "known_error": "It was 4% from the measured density (root mean square) in 45 oxide glasses and dense films.", "g_per_cm3": 2.51}, "thermal_conductivity": {"method": "Calculated by the harmonic theory of Allen and Feldman, in r²SCAN+rVV10 without spin, by our plane-wave PAW DFT code. That relaxed the cell's atoms again at its volume, to 0.003 eV/Å, and found its force constants by perturbation theory, at 500 eV and Γ. They were interpolated to 4×4×4 wavevectors, with the long-ranged forces of the Born charges. A mode's diffusivity sums its couplings to the others by the heat flux, and we gave that sum's delta function a Gaussian's standard deviation of 1.5 meV, which is four spacings of the lower half of the modes. The modes have Bose–Einstein statistics, and the structure is frozen at every temperature. Anharmonicity, the long free paths of sound waves, any electrons' heat and a film's interfaces are left out.", "known_error": "It usually reads low, and it failed its check on films. For about 55 bulk oxide glasses at room temperature, it gave a median 0.8 of the measured value, and 0.65 to 1.1 for eight in ten. About a quarter of those were measured as diffusivities, which we multiplied by our own heat capacities. For 19 oxide and nitride films the median was 0.8 too, but that range was 0.5 to 1.6, and it predicted the changes between one laboratory's films no better than assuming none. In–Zn and In–Ga–Zn oxides read 0.45 to 0.75, and no oxide of Hf or Zr could be checked. Other temperatures are nearly unchecked, and the cold values can be much lower still, as Si₃N₄'s was at 100 K.", "at_300_k_w_per_m_k": 0.726, "along_x_y_and_z_at_300_k_w_per_m_k": [0.701, 0.742, 0.735], "by_temperature_w_per_m_k": {"100 K": 0.377, "150 K": 0.512, "200 K": 0.606, "250 K": 0.674, "300 K": 0.726, "400 K": 0.797, "500 K": 0.842, "600 K": 0.872}}, "dielectric_response": {"method": "Perturbation theory in r²SCAN+rVV10 by our DFT code, on a shifted 2×2×2 mesh, with the ions' part from the harmonic modes at Γ. One soft mode can dominate that part in a cell.", "known_error": "These weren't themselves checked against measurements. In 356 oxide cells both constants were a median 2% above those of a method in VASP, whose static constant erred by about 25% against measured oxides. That one was 1.6 to 1.8 times too high for five of nine films with much La or Zr, and only 0.4 to 0.6 of the four highest measured constants, those of Nb₂O₅, SrTa₂O₆, LaLuO₃ and a bismuth borate.", "electronic_dielectric_constant": 2.42, "static_dielectric_constant": 5.7, "mean_born_charges_e": {"B": 2.14, "Ca": 2.34, "O": -1.66, "Si": 3.16}}, "run_times": ["r²SCAN+rVV10 relaxation, perturbation theory with a field and Allen–Feldman sums in our DFT code (100 atoms): 412 s on 16 vCPUs (AMD EPYC)."]}